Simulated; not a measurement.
{"formula": "Ni2Ir2Cu", "space_group": "P-1", "property": "Mössbauer parameters", "of": {"nucleus": "193Ir"}, "method": {"name": "r²SCAN", "program": "dft", "known_error": "These runs use the DFT code's usual PAW data, as the ground state did."}, "notes": ["The hyperfine field rests on the calculated magnetic order, leaves out its orbital and dipolar parts, which can be as large, and isn't given as a value. It has hardly been tested at this nucleus, and may be several times off.", "Spin–orbit coupling is left out, which can move the gradients at and beside Ir. In our tests it moved some heavy elements' by next to nothing, and Bi's in Bi₂Se₃ by over half.", "The gradients are those of the magnetic state, whose order, uneven filling of the orbitals or slight distortion can give a site a gradient or an asymmetry that the structure's symmetry forbids."], "caution": "The crystal's structure or ground state is in some doubt; see the notes after the results.", "values": {"sites": {"Ir1": {"isomer_shift_mm_per_s": 0.77, "quadrupole_splitting_mm_per_s": 0.42, "Vzz_1e21_V_per_m2": 2.66, "asymmetry": 0.39, "Vzz_axis": "at 36° to its shortest bond (to Ni)", "contact_hyperfine_field_T": null}, "Ir2": {"isomer_shift_mm_per_s": 0.6, "quadrupole_splitting_mm_per_s": -0.68, "Vzz_1e21_V_per_m2": -4.12, "asymmetry": 0.67, "Vzz_axis": "towards a neighbouring Ni", "contact_hyperfine_field_T": null}}, "mean_isomer_shift_mm_per_s": 0.68}, "structure": {"cell": {"a": 4.484, "b": 4.526, "c": 6.761, "alpha": 109.16, "beta": 102.36, "gamma": 99}, "sites": [["Ni", "2i", 0.2444, 0.2025, 0.1548], ["Ni", "2i", 0.2528, 0.8081, 0.3554], ["Ir", "2i", 0.2481, 0.604, 0.95], ["Ir", "2i", 0.2497, 0.0008, 0.7481], ["Cu", "2i", 0.2546, 0.403, 0.5446]], "relaxed_in": "r²SCAN", "starting_structure": "a calculated one from the Alexandria database"}, "ground_state": {"method": "r²SCAN", "program": "dft", "energy_above_hull_meV_per_atom": 58, "magnetic_order": "antiferromagnetic", "kind_of_order_is_decided_in_this_method": false}, "notes_on_the_results": {"notes": ["The parameters are for atoms at rest. Velocities are for the γ ray of 73 keV. The splitting has the sign of eQVzz, for the ground level's tabulated quadrupole moment Q of +751 mb (Stone, IAEA, INDC(NDS)-0833, 2021). A site's number counts its element's sites in the structure's order.", "At Ir1 the calculation gives a contact hyperfine field of size 3.2 T.", "At Ir2 the calculation gives a contact hyperfine field of size 10.9 T.", "By Löwdin's projections in the DFT code, Ir1's d orbitals hold 7.92 electrons, and dxy + dx²−y² − (dxz + dyz)/2 − dz² is +0.08, with z along the axis of Vzz; Ir2's d orbitals hold 8.01 electrons, and dxy + dx²−y² − (dxz + dyz)/2 − dz² is −0.09, with z along the axis of Vzz. These counts move charge from anions to cations, so they compare only between sites with like neighbours, and to about 0.03 electron. A positive imbalance makes Vzz more positive, but uneven p orbitals, which aren't counted, often outweigh it.", "The isomer shift is against Ir metal, from the density at the nucleus by a straight line that is fitted to the measured shifts of 7 sites. So few sites make the known error itself unsure, and five of them are complex ions, which we calculated in salts of our own choice.", "The remaining notes are on the crystal's structure and ground state.", "The magnetic order is undecided, since the lowest states are too close to rank with confidence. DFT often gives a metal weak moments that the real one lacks, so this one's may not be real.", "Spin–orbit coupling takes the ground state's largest spin moment from 0.39 to 0.23 μB."]}, "run_times": {"this_property": ["r²SCAN single point with electric field gradients (20 atoms, 784 k-points, spin-polarised): 2.3 min on 60 vCPUs (Intel Xeon).", "r²SCAN single point with electric field gradients on a coarser k-mesh as a check (20 atoms, 384 k-points, spin-polarised): 4.7 min on 16 vCPUs (Intel Xeon).", "r²SCAN single point (20 atoms, 480 k-points, spin-polarised): 3.8 min on 16 vCPUs (AMD EPYC).", "Together these used 4.6 vCPU-hours."]}}